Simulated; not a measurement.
{"formula": "Be2SnGeP4", "space_group": "I-4", "property": "point defect", "of": {"defect": "Be on Ge's site"}, "method": {"name": "HSE06 supercell at one k-point, with the atoms held where r²SCAN left them after a search in PBEsol, and corrected for its size", "program": "VASP 6.6.1, with our DFT code for the band gap and the permittivities, and pydefect 0.10.1 for the correction"}, "notes": ["Charges from 0 to −2 were calculated, in a supercell of 48 atoms whose images lie 9.9 Å apart. There, at one mean-value k-point, away from Γ, VASP relaxed eight defect structures with PBEsol, and then, with r²SCAN, the best at each charge that the defect held. A relaxation stops, often at its first step in the second functional, once it is predicted to gain under 4 meV more in the first or 8 meV in the second, and that gain is counted. One that runs out of steps may have up to 50 meV left. The size correction (after Kumagai and Oba) uses a static permittivity of 11.3 to 11.4 by axis.", "Only the nearest neighbours are listed, so longer bonds may be left out.", "The remaining notes are on the crystal's structure and ground state.", "The gap in r²SCAN is typically 20 to 30% too narrow, by our tests."], "caution": "Some of these results are doubtful; see the notes after them.", "structure": {"cell": {"a": 5.298, "c": 10.646}, "sites": [["Be", "2a", 0, 0, 0], ["Be", "2c", 0, 0.5, 0.25], ["Sn", "2b", 0, 0, 0.5], ["Ge", "2d", 0, 0.5, 0.75], ["P", "8g", 0.2121, 0.235, 0.1302]], "relaxed_in": "r²SCAN", "starting_structure": "a calculated one from the Open Quantum Materials Database"}, "values": {"host_band_gap_eV": 1.63, "stable_charges": [0, -1, -2], "further_charges_may_be_stable": true, "transition_levels": [{"charges": "0/-1", "above_valence_band_eV": null, "below_conduction_band_eV": null}, {"charges": "-1/-2", "above_valence_band_eV": null, "below_conduction_band_eV": null}]}, "ground_state": {"method": "r²SCAN", "program": "our DFT code", "energy_above_hull_meV_per_atom": 15, "magnetic_order": "none"}, "notes_on_the_results": {"notes": ["VASP then ran HSE06 on three of the defect's structures and on the perfect cell, with the atoms held. Those are the states that were stable in r²SCAN or might become so, and the hybrid hasn't tested any other charge. The valence-band top is the perfect cell's highest level, moved by r²SCAN's step from its k-point to the true top, and the gap of 1.6 eV is HSE06's by our DFT code. These values leave out spin–orbit coupling, which narrows the ground state's gap by 0.03 eV.", "A carrier is widely spread in the hybrid. In so small a cell its exchange with itself and the size correction then make its level too deep, so that isn't settled. In our tests such acceptors came out 0.15 to 0.35 eV deeper than measured.", "As the Fermi level rises through the gap, the defect's charge goes from 0 to −1, then −2. (0/−1) isn't settled: at a charge of 0, a further hole may well be held like the one before it, but this method can't show by how much. (−1/−2) isn't settled, and came out 0.36 eV above the valence-band top and 1.27 eV below the conduction-band bottom. It isn't known whether the defect can turn positive.", "Counting from the valence-band top, the study from r²SCAN's energies, in the same gap, has (0/−1) not settled; (−1/−2) at 0.18 eV.", "At a charge of −2, it has 4 P at 2.21 Å, where Ge had 4 P at 2.35 Å. At a charge of −1, with one unpaired electron and 42% of the atoms' spin on four P, it has 4 P at 2.19 to 2.26 Å, where Ge had 4 P at 2.35 Å.", "At a charge of −1 a carrier has a wide orbital, which in so small a cell gains up to 0.15 eV too much by exchange with itself, so it may be bound that much less.", "These further numbers aren't settled. By HSE06's own states, at 0, −1 and −2, (0/−1) lies 0.02 eV inside the valence band. The energy of so spread a hole depends on the cell. At its one k-point, the perfect crystal's highest filled level lies 0.55 eV below the valence-band top, and the hole gains up to 0.15 eV by exchange with itself."], "on_the_method": {"known_error": "This sort of defect wasn't checked systematically, but donors' levels deeper than 0.1 eV were 0.3 eV from measured ones on average, and anion vacancies' 0.5 eV."}}, "run_times": {"this_property": ["Our DFT code, r²SCAN single point (8 atoms, 75 k-points): 8 s on 4 vCPUs (Intel Xeon Platinum 8259CL).", "Our DFT code, HSE06 single point with band energies, 2 runs (8 atoms, 5×5×5 k-mesh): 53 s (bands at 1 k-point) and 65 s (bands at 3 k-points) on 16 vCPUs (Intel Xeon).", "Our DFT code, r²SCAN single point with band energies (8 atoms, 128 k-points, bands at 4 k-points): 6 s on 4 vCPUs (AMD EPYC).", "Our DFT code, r²SCAN DFPT Γ-point phonons, permittivity and Born charges with their ground state (8 atoms, 144 k-points, further k-points of its own for the field's response): 26 s on 16 vCPUs (AMD EPYC).", "pydefect, finite-size charge corrections, 9 runs: 2 to 3 s each on 4 vCPUs (AMD EPYC), summing to 21 s.", "Its runs, timed or not, include those on the perfect crystal, and the semilocal search for the defect's structures."]}}